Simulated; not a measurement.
{"formula": "La4FeAl", "space_group": "P-1", "property": "orbital make-up of the electronic states", "method": {"name": "r²SCAN, with Löwdin's projections of the states", "program": "our DFT code", "known_error": "In our tests on 61 crystals, our DFT code and VASP agreed within 0.05 eV on a centre and 1 point on a share nine times in ten, but another choice of orbitals often changes a share by 10 to 60% of itself, and typically moves a centre by 0.1 eV, or by 0.3 for an early metal's d and 0.7 for a metal's p."}, "notes": ["Our DFT code projects the states on free atoms' orbitals, made orthogonal by Löwdin's method, and our own script averages over energy, so counts and shares are approximate.", "A shell's centre is the mean energy of the middle 80% of its filled states, over all its element's atoms, and its marks are the means around their 10% and 90% points. Its count includes its share of the bonds, so a formally empty shell has one too.", "Energies are from the Fermi level, and states are counted down to −12 eV, or −17 for La 5d and Al 3p. A shell may have gaps between its marks, so its centre is a mean and needn't be a level. Weight in a distant band can pull a mark far out, and the centre too.", "Densities of states are of both spins, and are converged to about 5%, except beside narrow peaks and in dips. Those at the Fermi level are averaged over about 0.1 eV, so beside a steep edge they take in its tail.", "The rest of the states lies in shells that aren't named, such as most elements' outer s, or in no orbital, as between the atoms. Most metals' empty p shells aren't projected on, so their neighbours' counts and shares take in part of that weight.", "The d shell of La is wide enough to take in part of the neighbours' states, so its weight in the filled states and at the Fermi level can be too high.", "The f shell of La is empty in the free atom, so its count is mixed in from other states, and its weight in the filled states and at the Fermi level depends much on the projection.", "The remaining notes are on the crystal's structure and ground state.", "r²SCAN puts the magnetic metals Cr, Fe and Co too low in energy beside many of their compounds, so one that has been made can seem unstable, most of all where that element is among its competing phases.", "r²SCAN can give a metal moments that are too large, or that the real one lacks, and can choose the wrong order."], "caution": "The crystal's structure or ground state is in some doubt; see the notes after the results.", "values": {"filled_shells": {"La 5d": {"electrons_per_atom": 2.3, "centre_eV": -1.29, "lower_mark_eV": -3.4, "upper_mark_eV": -0.3}, "La 4f": {"electrons_per_atom": 0.1, "centre_eV": -0.9, "lower_mark_eV": -2.6, "upper_mark_eV": -0.2}, "Fe 3d": {"electrons_per_atom": 6.7, "centre_eV": -2.36, "lower_mark_eV": -3.5, "upper_mark_eV": -0.7}, "Al 3p": {"electrons_per_atom": 2.1, "centre_eV": -1.2, "lower_mark_eV": -2.1, "upper_mark_eV": -0.3}}, "states_at_the_fermi_level_per_eV_per_atom": 0.85, "mean_states_per_eV_per_atom_in_ranges_from_the_fermi_level": {"−1.5 to 0 eV": 1.19, "−0.3 to 0 eV": 0.94, "0 to 0.3 eV": 0.98, "0 to 1.5 eV": 1.38}, "shares_at_the_fermi_level_percent": {"La 5d": 60, "Fe 3d": 12, "Al 3p": 8, "La 4f": 7, "the rest": 12}, "states_at_the_fermi_level_per_eV_per_atom_of_its_element": {"La 5d": 0.76, "La 4f": 0.095, "Fe 3d": 0.64, "Al 3p": 0.43}}, "structure": {"cell": {"a": 6.211, "b": 7.988, "c": 8.388, "alpha": 111.8, "beta": 101.09, "gamma": 102.09}, "sites": [["La", "2i", 0.0253, 0.4255, 0.2383], ["La", "2i", 0.1484, 0.8979, 0.2474], ["La", "2i", 0.3752, 0.3047, 0.623], ["La", "2i", 0.4037, 0.1811, 0.0493], ["Fe", "2i", 0.3061, 0.5006, 0.9993], ["Al", "2i", 0.2527, 0.8598, 0.6128]], "relaxed_in": "r²SCAN", "starting_structure": "a calculated one from the Alexandria database"}, "ground_state": {"method": "r²SCAN", "program": "our DFT code", "energy_above_hull_meV_per_atom": 120, "magnetic_order": "antiferromagnetic"}, "notes_on_the_results": {"notes": ["Within 1.5 eV of the Fermi level the density of states, per eV and atom and averaged over about 0.1 eV, is highest (1.91) at the upper end of that range. Within 1.5 eV of the Fermi level it is lowest (0.85) at the Fermi level.", "The remaining notes are on the crystal's structure and ground state.", "The crystal's relaxation began in space group C2/c with 12 atoms in the primitive cell, and didn't keep that symmetry.", "Against the structure on which the magnetic orders were first compared, the lowest one's relaxation strains the crystal by up to 4.9% and shifts atoms by up to 0.43 Å."]}, "run_times": {"this_property": ["Our DFT code, r²SCAN single point with density of states (24 atoms, 90 k-points, 495-point k-mesh for the density of states, spin-polarised): 8.2 min on 16 vCPUs (AMD EPYC)."]}}